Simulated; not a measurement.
{"formula": "CdI2", "space_group": "P-3m1", "property": "spin–orbit splittings at the band edges", "method": {"name": "r²SCAN with spin–orbit coupling", "program": "dft", "known_error": "In our tests on 11 semiconductors with no atom heavier than tellurium, r²SCAN's split-off energies were typically 5% under the measured ones (in Carrier and Wei, arXiv:cond-mat/0403409), while its gaps are usually too narrow, and its spin splittings have had only one test against measurement (Sakano et al., arXiv:1205.3005)."}, "notes": ["The bands, and so the gap, were made self-consistent with spin–orbit coupling, with no atom moved.", "The crystal has an inversion, which with time reversal keeps every level twofold, so no band's spins are split.", "The remaining notes are on the crystal's structure and ground state.", "The gap of a halide in r²SCAN+rVV10 is typically 25 to 35% too narrow, by our tests.", "With spin–orbit coupling a gap in r²SCAN+rVV10 is usually too narrow, so it needn't be nearer the real one than the gap without."], "values": {"r²SCAN_gap_without_the_coupling_eV": 2.64, "r²SCAN_gap_with_the_coupling_eV": 2.34, "valence_top_at": "A", "conduction_bottom_at": "M", "valence_spin_splitting_meV": 0, "valence_spin_splitting_coefficient_α_eV_Å": 0, "conduction_spin_splitting_meV": 0, "conduction_spin_splitting_coefficient_α_eV_Å": 0}, "measured": ["Measured on CdI2 (P63mc): band gap 3.2 eV (an indirect gap, at an unstated temperature, by optical absorption, on a single crystal).", "Measured on CdI2 (phase not stated): band gap 3.1 eV (bulk).", "Measured on CdI2 (P63mc): band gap 3.47 eV (an indirect gap, at an unstated temperature, from the absorption edge)."], "structure": {"cell": {"a": 4.247, "c": 20.691}, "sites": [["Cd", "1a", 0, 0, 0], ["Cd", "2d", "1/3", "2/3", 0.3331], ["I", "2c", 0, 0, 0.25], ["I", "2d", "1/3", "2/3", 0.5838], ["I", "2d", "1/3", "2/3", 0.9169]], "relaxed_in": "r²SCAN+rVV10", "starting_structure": "a calculated one from the Materials Project"}, "ground_state": {"method": "r²SCAN+rVV10", "program": "dft", "energy_above_hull_meV_per_atom": 0, "magnetic_order": "none"}, "notes_on_the_results": {"notes": ["Without the coupling, neither edge is a threefold level that lies clear of the other bands, so no split-off energy is given."]}, "run_times": {"this_property": ["r²SCAN single point, 2 runs (9 atoms): 7 s (36 k-points) and 17 s (162 k-points) on 4 vCPUs (AMD EPYC).", "r²SCAN single point with band energies, 3 runs (9 atoms, 36 k-points): from 12 s (bands at 22 k-points) to 16 s (bands at 34 k-points) on 4 vCPUs (AMD EPYC), summing to 41 s.", "r²SCAN+SOC single point with band energies (9 atoms, 36 k-points, with a search for the band edges over many further k-points): 18 s on 16 vCPUs (AMD EPYC).", "Together these used 9.1 vCPU-minutes."]}}